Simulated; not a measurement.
{"formula": "GdCuSnSe2S", "space_group": "Cmcm", "property": "magnetic ground state among collinear orders", "method": {"name": "r²SCAN", "program": "dft", "known_error": "On compounds whose moments are Gd's in our tests, it told rightly whether a magnet has a net moment or is an antiferromagnet in 74 of 88, and gave a net moment to 14 of the 68 antiferromagnets. Its competing phases and elements may have used any of our builds. Put on one zero, their energies agreed within 0.13 meV per atom in nine of ten, but about one magnetic run in fifty ended in another state."}, "notes": ["The moments are spins alone, and a site's is that within a sphere whose radius is about 0.4 of its atom's shortest bond.", "The values with spin–orbit coupling rest on a further run, with no atom moved and the spins started along c. All the others leave it out.", "The gap in r²SCAN is typically 20 to 30% too narrow, by our tests."], "caution": "Some of these results are doubtful; see the notes after them.", "structure": {"cell": {"a": 3.996, "b": 13.317, "c": 10.367}, "sites": [["Gd", "4a", 0, 0, 0], ["Cu", "4c", 0, 0.4764, 0.25], ["Sn", "4c", 0, 0.7493, 0.25], ["Se", "8f", 0, 0.3548, 0.0717], ["S", "4c", 0, 0.0739, 0.25]], "relaxed_in": "r²SCAN", "starting_structure": "a calculated one from the Open Quantum Materials Database"}, "values": {"magnetic_order": "antiferromagnetic", "kind_of_order_is_decided_in_this_method": true, "net_moment_μB_per_formula_unit": 0.0, "site_moments_μB": {"Gd": [6.97, -6.97]}, "with_spin_orbit": {"sizes_of_spin_moments_μB": {"Gd": 6.94}}, "without_it_on_the_same_k_points": {"sizes_of_spin_moments_μB": {"Gd": 6.97}}, "list_of_orders": [{"order": "the ground state's order (spins opposed in none of the Gd–Gd pairs at 4.00 Å, all at 5.18 Å and none at 6.95 Å)", "energy_meV_per_magnetic_atom": -1.2}, {"order": "spins opposed in none of the Gd–Gd pairs at 4.00 Å, all at 5.18 Å and all at 6.95 Å", "energy_meV_per_magnetic_atom": -0.7}, {"order": "spins opposed in none of the Gd–Gd pairs at 4.00 Å, half at 5.18 Å and all at 6.95 Å", "energy_meV_per_magnetic_atom": -0.7}, {"order": "spins opposed in none of the Gd–Gd pairs at 4.00 Å, half at 5.18 Å and none at 6.95 Å", "energy_meV_per_magnetic_atom": -0.7}, {"order": "spins opposed in all of the Gd–Gd pairs at 4.00 Å, all at 5.18 Å and half at 6.95 Å", "energy_meV_per_magnetic_atom": -0.6}, {"order": "parallel spins", "energy_meV_per_magnetic_atom": 0}]}, "ground_state": {"method": "r²SCAN", "program": "dft", "energy_above_hull_meV_per_atom": 66}, "notes_on_the_results": {"notes": ["By their coarse meshes of k-points, the list's energies can be several meV off.", "Spins are parallel out to 4.00 Å, and opposed in all of the Gd–Gd pairs at 5.18 Å and in all at 6.54 Å. The spins form alternating (001) layers, 5.2 Å apart.", "This is the lowest state found from nine collinear starts. The list's distances and energies, per Gd, are from rougher runs with fewer k-points, on the structure relaxed from parallel spins. With the full k-points, and relaxed only where that promised a gain, this state lies 0.8 meV per Gd below parallel spins. Relaxing this order promised next to no gain, so its structure is the one to which the parallel start relaxed. The list leaves out further states, from −0.6 up."]}}